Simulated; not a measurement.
{"title": "Diffusion of Ag through Ru₂Al₃, by Ru vacancies", "series": ["Ag in intermetallic compounds, on a host atom's site", "Guests in Ru₂Al₃, on the Ru site"], "method": "Plane-wave PAW DFT in our DFT code, in a neutral periodic cell of the ideal crystal, of fixed size, at 0 K, with no zero-point energy or spin–orbit coupling. The learned potential PET-MAD-S 1.6 proposed starting structures, and gives none of the values. r²SCAN relaxed them with quicker settings: a 2×2×2 k-mesh, a smearing of 0.2 eV, coarser grids, larger cores for a host's late metals, and plane waves that fade out around 390 eV. r²SCAN's energies are single points at those structures, on a 5×5×5 mesh (interpolated from a coarser one) with that cutoff at 450 eV and a search for lower electronic and magnetic states, and are extrapolated from a smearing of 0.1 eV to none. PBEsol, RPBE and optB86b-vdW gave single points on the coarse mesh, with spin only where r²SCAN has moments and with those structures stretched to each one's own lattice, and take r²SCAN's correction for the mesh.", "search": "The potential found 18 forms and tried 62 paths between them. r²SCAN then made 23 relaxations, screened the saddles that could matter by single points, and made 14 climbing-image elastic bands, from bent starts. No saddle's vibrations were calculated. The search allows one vacancy, within 5.5 Å of the guest, and at most one host atom on a wrong site, so it leaves out clusters of vacancies. This is diffusion through the perfect lattice, while in a real film grain boundaries are often much faster.", "definitions": "The migration barrier is the highest saddle of the lowest path found on which the guest can travel without end, over the defect's lowest form. The pair has to travel as a whole, so the vacancy must also get round the guest, or leave it and come back. A binding energy is positive where the two attract. The activation energies are the highest saddle over the lone guest on its site, with and without the cost of making the vacancy, and hold at low temperature while few guests are paired. But where a vacancy costs less than the binding energy, most guests on these sites are paired in equilibrium, so the one with equilibrium vacancies counts from the pair, and equals the migration barrier. Clusters aren't allowed for. A guest that prefers another sort of site has to pay that difference too. A removed host atom goes to a reservoir at either of two limits. Each is where the host meets that pure element (hexagonal close-packed Ru; face-centred cubic Al) or, if that comes first, where the other element's vacancies cost nothing. Each method has its own limits, which are named as in r²SCAN. These are outer bounds, which ignore antisites, the host's other compounds and any that the guest would form. A relaxation volume is by how much the defect would swell the crystal at a fixed shape (which the bulk modulus also assumes), and directions are on the conventional cell's three axes.", "known_errors": "Against measurements, the main method's activation energies with equilibrium vacancies, taken at a pure element's chemical potential or midway between the two and not at these records' narrower limits, were 51% off on average (2.25 eV, and at worst 101% too high, for Mo in MoSi₂) for 10 cases in TiC, ZrC, NbC, NiAl, MoSi₂, TiSi₂, CoSi₂ and TiN, and 9 were too high. That misses our mark for the values. The other functionals erred alike. The cell's size and the search's limits explain a part. The rest, which wasn't tested, is probably that real samples are off stoichiometry, and diffuse by clusters of defects or along boundaries. So diffusion in a real film may be many decades faster. The barrier wasn't checked apart from the other terms. In tests, a final mesh 1.6 times as dense moved 9 barriers by 0.01 eV on average (0.4% of their size, and 0.03 eV at most), and 21 vacancies' formation energies by 0.03 eV on average (1.4% of their size, and 0.13 eV at most). Cells of twice the size moved 14 barriers by 0.09 eV on average (3.0% of their size, and 0.39 eV at most), and 12 vacancies' formation energies by 0.07 eV on average (2.3% of their size, and 0.29 eV at most). VASP in our DFT code's place moved 7 barriers by 0.01 eV on average (0.3% of their size, and 0.02 eV at most), and 4 vacancies' formation energies by 0.01 eV on average (0.3% of their size, and 0.02 eV at most). The search can miss a lower path or form. Of 53 routes that a test searched again, twice as hard and with other potentials, 4 ended with a saddle or a resting form over 0.1 eV lower, and 2 with one that much higher, by up to 23% of the barrier. Binding energies are less sure in proportion. The denser mesh moved 7 of them by 0.03 eV on average (9% of their size, and 0.06 eV at most), and the larger cells moved 10 by 0.04 eV (10%, and 0.14 eV at most).", "doubts": ["Some of these results are doubtful; see the notes after them."], "host": {"name": "Ru₂Al₃", "structure": "Os₂Al₃ type", "space_group": "I4/mmm (139)", "r²SCAN lattice constants, Å": [3.077, 3.077, 14.287], "r²SCAN bulk modulus, GPa": 194, "supercell": "125 sites, at least 13.01 Å from their images", "formation energy, eV per atom": {"r²SCAN": -0.77, "PBEsol": -0.67, "RPBE": -0.67, "optB86b-vdW": -0.67}, "r²SCAN mean Bader charges, e": {"Ru": -2.96, "Al": 1.98}, "r²SCAN chemical potentials, in eV from the pure elements'": {"Ru-rich": {"Ru": 0.0, "Al": -1.28}, "Al-rich": {"Ru": -1.91, "Al": 0.0}}}, "values": {"migration barrier, eV": {"r²SCAN": 3.4, "PBEsol": 3.35, "RPBE": 3.1, "optB86b-vdW": 3.22}, "vacancy's formation energy, eV": {"against pure Ru": {"r²SCAN": 2.63, "PBEsol": 2.42, "RPBE": 2.33, "optB86b-vdW": 2.38}, "Ru-rich": {"r²SCAN": 2.63, "PBEsol": 2.42, "RPBE": 2.33, "optB86b-vdW": 2.38}, "Al-rich": {"r²SCAN": 0.71, "PBEsol": 0.74, "RPBE": 0.64, "optB86b-vdW": 0.71}}, "activation energy with equilibrium vacancies, eV": {"Ru-rich": {"r²SCAN": 5.76, "PBEsol": 5.52, "RPBE": 5.19, "optB86b-vdW": 5.35}, "Al-rich": {"r²SCAN": 3.85, "PBEsol": 3.84, "RPBE": 3.51, "optB86b-vdW": 3.68}}, "binding energy of the lowest pair, eV": {"r²SCAN": 0.26, "PBEsol": 0.25, "RPBE": 0.24, "optB86b-vdW": 0.25}, "activation energy at a fixed concentration of vacancies, eV": {"r²SCAN": 3.14, "PBEsol": 3.1, "RPBE": 2.86, "optB86b-vdW": 2.97}, "r²SCAN binding energy of a pair 5.3 Å apart, partly with the quicker settings, eV": -0.02, "the path's highest hop that moves the guest": {"in which": "the guest moves 3.14 Å", "its top over the lowest pair, eV": {"r²SCAN": 2.2, "PBEsol": 2.22, "RPBE": 1.95, "optB86b-vdW": 2.08}}, "directions": "That barrier is for travel within the (0 0 1) plane or any equivalent. A vacancy that goes further than 5.5 Å from the guest wasn't tried, and might open more directions at that barrier.", "migration barrier in all three dimensions (an upper bound), eV": {"r²SCAN": 6.74, "PBEsol": 6.65, "RPBE": 6.13, "optB86b-vdW": 6.36}, "agreement": "r²SCAN, PBEsol, RPBE and optB86b-vdW put the migration barrier from 3.10 to 3.40 eV, a spread of 9% of r²SCAN's value."}, "rates": {"about": "Each is log₁₀ of a rate in s⁻¹, as ν exp(−E/kT) with that functional's energy. ν is 4.1 THz, the frequency in a sine-shaped well of the limiting hop's r²SCAN height, length and mass. That leaves out the entropy and the number of equivalent hops, which can add two or more decades, and an error of 0.1 eV is 0.75 decades at 400 °C.", "one pair's passages over the highest saddle": {"100 °C": {"r²SCAN": -33.3, "PBEsol": -32.6, "RPBE": -29.2, "optB86b-vdW": -30.9}, "400 °C": {"r²SCAN": -12.8, "PBEsol": -12.5, "RPBE": -10.6, "optB86b-vdW": -11.5}, "800 °C": {"r²SCAN": -3.4, "PBEsol": -3.1, "RPBE": -1.9, "optB86b-vdW": -2.5}}}, "the lowest form, in r²SCAN": {"form": "The guest is on a site of Ru, 0.07 Å from its centre. Empty site: Ru (3.1 Å from the guest).", "guest's nearest atoms' distances, Å": {"Al": [2.62, 2.62, 2.62, 2.62, 2.72, 2.72, 2.76, 2.76, 3.03], "Ru": [2.9, 2.99, 2.99, 3.01]}, "guest's Bader charge, e": -1.51, "guest's Bader volume, Å³": 22.1, "guest's moment, μB": 0.0, "relaxation volume, Å³": 3.2, "atoms around the guest (x y z from it, Å)": "Al 1.70 1.49 1.32; Al 1.70 -1.49 1.32; Al -1.57 1.58 1.39; Al -1.57 -1.58 1.39; Al -1.59 1.62 -1.50; Al -1.59 -1.62 -1.50; Al 1.61 -1.64 -1.53; Al 1.61 1.64 -1.53; Ru 0.04 0.00 -2.89; Ru 0.06 2.99 0.08; Ru 0.06 -2.99 0.08; Ru -3.01 0.00 0.07; Al 0.09 0.00 3.03"}, "the highest saddle, in r²SCAN": {"on a hop in which": "an atom of Ru moves 3.04 Å", "that atom's nearest atoms' distances, Å": {"Al": [2.32, 2.33, 2.43, 2.43]}, "guest's nearest atoms' distances, Å": {"Al": [2.6, 2.61, 2.64, 2.64, 2.69, 2.73, 2.73, 2.73, 3.09], "Ru": [2.93, 2.97, 2.99, 3.02]}, "guest's Bader charge, e": -1.4, "guest's Bader volume, Å³": 21.2, "guest's moment, μB": 0.0, "relaxation volume, Å³": 8.3, "atoms around the guest (x y z from it, Å)": "Al 1.69 1.46 1.33; Al 1.35 -1.55 1.61; Al -1.57 -1.59 1.41; Al -1.59 1.58 1.40; Al 1.44 -1.59 -1.62; Al -1.60 1.62 -1.49; Al 1.63 1.60 -1.50; Al -1.61 -1.61 -1.51; Ru 0.00 0.02 -2.93; Ru 0.06 2.97 0.10; Ru 0.06 -2.99 0.08; Ru -3.02 -0.01 0.08; Al -0.01 0.05 3.09; Ru 3.14 -1.50 0.12"}, "path": {"about": "Energies here are r²SCAN's with the quicker settings, over form A, which is the lowest with the final ones. These hops can be repeated without end, and each round advances the guest by 2.18 Å along [1 1 0] on average.", "forms": {"A": {"energy, eV": 0.0, "form": "The guest is on a site of Ru, 0.07 Å from its centre. Empty site: Ru (3.1 Å from the guest)."}, "B": {"energy, eV": 0.28, "form": "The guest is on a site of Ru, 0.06 Å from its centre. Empty site: Ru (4.3 Å from the guest)."}}, "hops": [{"from": "A", "to": "B", "in which": "an atom of Ru moves 3.04 Å", "top, eV": 3.28}, {"from": "B", "to": "A", "in which": "an atom of Ru moves 3.04 Å", "top, eV": 3.28}, {"from": "A", "to": "A", "in which": "the guest moves 3.14 Å", "top, eV": 2.17}]}, "notes_on_the_results": {"doubts": ["A host atom's hop limits the path, and atoms can take wrong sites well under its top. Cycles with two host atoms on wrong sites weren't tried, so the barrier is an upper bound."]}, "run_times": ["r²SCAN relaxation of the perfect supercell, in our DFT code (125 atoms): 48 s on 16 vCPUs (AMD EPYC).", "r²SCAN single points at the full cutoff, on the fine mesh with a search for lower electronic states, and on the coarse mesh, in our DFT code, 9 runs (124 to 125 atoms): 29 to 47 s each on one H100.", "single points in PBEsol, RPBE, optB86b-vdW, in our DFT code, 4 runs (124 to 125 atoms): 10 to 32 s each on one H100.", "relaxations of a reference crystal or molecule in each functional, in our DFT code, 8 runs (1 to 5 atoms): 5 to 53 s each on 8 vCPUs (AMD EPYC, Intel Xeon).", "a search for forms and paths with the learned potential PET-MAD-S 1.6, which only proposes structures (124 atoms): 1,082 s on 8 vCPUs (AMD EPYC).", "a stretch of the search for the lowest path, which is many r²SCAN relaxations and elastic bands, in our DFT code (124 atoms): 287 s on one H100.", "a search for single sites' forms with the learned potential PET-MAD-S 1.6, which only proposes structures, 2 runs (124 to 125 atoms): 68 to 248 s each on 4 vCPUs (AMD EPYC, Intel Xeon).", "r²SCAN relaxations of one site, in our DFT code, 2 runs (124 to 125 atoms): 49 to 99 s each on 8 vCPUs (AMD EPYC, AMD EPYC 9755)."]}